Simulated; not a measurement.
{"subject": "Diffusion of one Al adatom on Co(0001) under 1.5% of biaxial tension", "series": ["Adatoms on Co(0001) under 1.5% of biaxial tension, in which the adatom changes", "Al adatoms on Co(0001), under strain, in which the biaxial strain changes"], "substrate": "The cell has Co₆₄ and one adatom, in 10.21 × 10.21 Å at 60°, and is 22.0 Å high. It was cut from the hcp crystal (a = 2.516 Å in RPBE, and r²SCAN+rVV10's c/a of 1.626), with close-packed rows along x, and its lowest 32 atoms are held. In RPBE the slab's moments of over 0.3 μB are all parallel. The clean slab was relaxed in each semilocal method, also from one random shake, which found nothing lower by over 0.02 eV. No other reconstruction was tried, whatever the real face does.", "method": {"RPBE": "Plane-wave PAW in the DFT code, with a cutoff of 420 eV (the middle of a smooth one), 3 × 3 k-points centred on Γ, Gaussian smearing of 0.15 eV extrapolated to zero, and a dipole correction. Spin is collinear, with a free moment. Each site and saddle is converged to 0.03 eV/Å on DFT's own forces, and each saddle's DFT curvature along its path is negative or nearly zero, unless a doubt says otherwise. Forces had an SCF tolerance of 1e-6 eV an atom, which is looser than the default. Each energy had the default, and the program's search for lower electronic states. In a magnetic slab that search keeps the order of the slab's moments.", "r²SCAN+rVV10": "Converged in the same way at its own lattice constant (-2.1%), with a cutoff of 510 eV. RPBE's points didn't give its barriers, so it had a search of its own, from those paths.", "search": "The learned potential PET-OMat-S v1.0.0, corrected to this case's 11 RPBE points, proposed the structures. From 6 unlike places it found 2 sites and traced 1 path between sites, and 4 exchanges with one surface atom, of which DFT followed the lowest if it came within about 0.6 eV of the hops. Every energy here is DFT's, but which sites a saddle joins, and the stability of each point in other directions, rest on that corrected potential. An exchange that DFT didn't follow can still end far below the adatom's lowest site.", "left_out": "The energies have no zero-point or thermal part, and no spin–orbit coupling. The cell is neutral, and the surface has no defects but those named."}, "known_errors": ["No measurement on a strained, capped, alloyed or partly covered metal was compared. Against 87 measured barriers on flat faces, mostly of metals, r²SCAN+rVV10's median error is 26% (0.08 eV), more often too high than too low, which misses our mark of 20%. Between cases that share an adatom or a substrate and differ by over 0.1 eV, it has the right order in 169 of 186 pairs, with a mean error of 47% of the mean difference. The measurements have errors too, and those of different laboratories sometimes differ severalfold. On the 67 that all three have, the median errors are 25% in r²SCAN+rVV10, 26% in PBEsol and 19% in RPBE.", "Against 26 measured adsorption energies of metal atoms, nearly all on metals, r²SCAN+rVV10's median error is 26% (0.53 eV; always guessing the measured median gives 15%), and it binds too strongly in 21. That misses our mark of 10%.", "A harder search from other starts, begun on another potential, was made for 24 random cases of this sort. It changed none of 31 barriers by over 0.03 eV, and 2 more had a value in only one of the searches. Rearranged structures are only met by chance, and it met one over 0.1 eV below the usual search's lowest in 1 of those cases. In one its lowest site was 1.6 eV (20%) higher.", "In 15 random cases on flat metals, two more layers with a finer k-mesh and more vacuum changed barriers by a mean of 0.01 eV (2% of their mean size) and at most 0.03 eV, and adsorption energies by a mean of 0.04 eV (1% or less of their mean size) and at most 0.14 eV. In 1 case the larger cell gave no barrier. In one more the two cells' lowest sites were unlike structures, 2.8 eV apart.", "In 11 random cases on flat metals, a wider cell changed barriers by a mean of 0.01 eV (3% of their mean size) and at most 0.07 eV, and adsorption energies by a mean of 0.04 eV (1% of their mean size) and at most 0.11 eV. In one more the two cells' lowest sites were unlike structures, 1.1 eV apart."], "meanings": "An adsorption energy is from the clean slab and the free atom, and is negative where the atom binds. A barrier for hopping is the highest saddle on the lowest route that was found from the adatom's lowest site to a copy of it, less that site's energy. A structure counts as rearranged, and not as a site, if an atom of the slab has left its place, or if the adatom lies over 2 Å below where it would touch the slab from above (by covalent radii).", "energies_eV": {"barrier for hopping, in the easiest direction": {"RPBE": 0.038, "r²SCAN+rVV10": 0.153}, "adsorption energy": {"RPBE": -3.151, "r²SCAN+rVV10": -3.924}}, "rates_per_second": {"about": "At 25, 100, 250 and 400 °C, for crossing one copy of that saddle from the site that its barrier counts from, by transition-state theory with no tunnelling or recrossing. Every method takes RPBE's prefactors, which treat the adatom alone, on a held slab, as a quantum harmonic oscillator. The prefactors haven't been checked against measurements, and an error of 0.1 eV in a barrier changes a rate 49-fold at 25 °C and 5.6-fold at 400 °C.", "hopping, in the easiest direction": {"prefactor": "2.1e12, 2.1e12, 2.1e12, 2.1e12 (from vibrations of 3.1, 3.2 and 7.8 THz at the site, and 4.8 and 8.0 THz across the saddle)", "RPBE": "4.7e11, 6.3e11, 8.9e11, 1.1e12", "r²SCAN+rVV10": "5.3e9, 1.8e10, 7.0e10, 1.5e11"}}, "routes_in_RPBE": {"barrier for hopping, in the easiest direction": "Routes of this height span the whole plane. On the corrected potential one of them has 2 moves, of 1.5 and 1.5 Å, and advances by (-1.3, 2.2) Å."}, "sites_and_saddles_in_RPBE": {"lowest site": {"place": "an fcc hollow (above no atom of the second layer)", "nearest_neighbours_A": "1 Co at 2.42, 2 Co at 2.43", "height_over_the_clean_slab's_outermost_atom_A": 1.91, "most_displaced_atom_of_the_slab": "Co, by 0.04 Å", "adatom's_Bader_charge_e": 0.8, "adatom's_Hirshfeld_moment_muB_along_the_top_layer's": 0.04, "change_in_the_work_function_eV": -0.3, "atoms_around_the_adatom_A": "Al 0.00 0.00 0.00; Co 1.30 0.75 -1.90; Co -0.01 -1.51 -1.90; Co -1.31 0.75 -1.90; Co 2.53 -1.47 -1.89; Co -0.01 2.93 -1.89; Co -2.54 -1.47 -1.89; Co -0.01 1.48 -3.86; Co 1.27 -0.74 -3.86; Co -1.29 -0.74 -3.85"}, "saddle of the hop": {"energy_over_the_lowest_site_eV": 0.038, "place": "0.2 Å from a bridge", "nearest_neighbours_A": "2 Co at 2.35, 1 Co at 2.71", "height_over_the_clean_slab's_outermost_atom_A": 1.89, "most_displaced_atom_of_the_slab": "Co, by 0.08 Å", "adatom's_Bader_charge_e": 0.8, "adatom's_Hirshfeld_moment_muB_along_the_top_layer's": 0.0, "change_in_the_work_function_eV": -0.29, "adatom's_rough_share_of_the_motion_along_the_path": 0.98, "atoms_around_the_adatom_A": "Al 0.00 0.00 0.00; Co -0.85 -1.08 -1.91; Co 0.51 1.27 -1.91; Co 1.72 -1.00 -1.84; Co -2.03 1.17 -1.84; Co 0.47 -3.21 -1.88; Co 3.02 1.20 -1.88; Co 0.47 -0.27 -3.83; Co -0.80 3.41 -1.89; Co -3.36 -1.01 -1.89"}, "other site 1": {"energy_over_the_lowest_site_eV": 0.029, "place": "an hcp hollow (above an atom of the second layer)", "nearest_neighbours_A": "3 Co at 2.42", "height_over_the_clean_slab's_outermost_atom_A": 1.88, "most_displaced_atom_of_the_slab": "Co, by 0.05 Å", "adatom's_Bader_charge_e": 0.82, "adatom's_Hirshfeld_moment_muB_along_the_top_layer's": -0.03, "change_in_the_work_function_eV": -0.29, "atoms_around_the_adatom_A": "Al 0.00 0.00 0.00; Co -1.31 -0.76 -1.88; Co 0.01 1.52 -1.88; Co 1.32 -0.76 -1.88; Co -2.52 1.46 -1.86; Co 0.01 -2.92 -1.86; Co 2.54 1.46 -1.86; Co 0.01 0.00 -3.81"}}, "in_the_other_searches": {"r²SCAN+rVV10": {"lowest site": {"place": "an fcc hollow (above no atom of the second layer)", "nearest_neighbours_A": "3 Co at 2.39", "size_of_the_adatom's_moment_muB": 0.12}, "saddle of the easiest hop": {"place": "an hcp hollow (above an atom of the second layer)", "nearest_neighbours_A": "3 Co at 2.39", "size_of_the_adatom's_moment_muB": 0.09}}}, "clean_surface": {"work_function_eV": {"RPBE": 4.68, "r²SCAN+rVV10": 5.02}, "top_layer's_d_band_centre_from_the_Fermi_level_eV": {"RPBE": {"Co": -1.34}}, "largest_Hirshfeld_moment_of_an_atom_muB": {"RPBE": 1.81, "r²SCAN+rVV10": 1.88}}, "free_atom": {"moment_muB": {"RPBE": 1.0, "r²SCAN+rVV10": 1.0}}, "run_times": ["r²SCAN+rVV10 relaxation of a bulk metal in the DFT code (2 atoms): 14 s on 8 vCPUs (AMD EPYC).", "r²SCAN+rVV10 relaxation of a clean slab (64 atoms): 368 s on 16 vCPUs (AMD EPYC).", "RPBE relaxation of a bulk metal in the DFT code (2 atoms): 13 s on 8 vCPUs (AMD EPYC).", "RPBE relaxation of a clean slab, 2 runs (64 atoms): 44 to 625 s each on 16 vCPUs (AMD EPYC, Intel Xeon).", "search for sites and paths on the learned potential PET-OMat-S v1.0.0 (65 atoms): 131 s on 8 vCPUs (AMD EPYC).", "RPBE single points that steer the search in the DFT code, 3 runs (65 atoms): 81 to 130 s each on 16 vCPUs (AMD EPYC, AMD EPYC 9755).", "search for sites and paths on the learned potential PET-OMat-S v1.0.0, corrected to the DFT points so far, 6 runs (65 atoms): 84 to 180 s each on 8 vCPUs (AMD EPYC).", "RPBE points that settle a minimum, and its search for lower states, in the DFT code, 2 runs (65 atoms): 317 to 353 s each on 16 vCPUs (Intel Xeon).", "RPBE points that settle a saddle, and its search for lower states, in the DFT code (65 atoms): 377 s on 16 vCPUs (Intel Xeon).", "RPBE single point of a clean slab, with the search for lower states, in the DFT code (64 atoms): 212 s on 16 vCPUs (Intel Xeon).", "RPBE states of a free atom in the DFT code (1 atoms): 41 s on 8 vCPUs (AMD EPYC).", "RPBE single points for the adatom's vibrations in the DFT code, 2 runs (65 atoms): 328 to 458 s each on 16 vCPUs (AMD EPYC, AMD EPYC 9755).", "r²SCAN+rVV10 single point of a clean slab, with the search for lower states, in the DFT code (64 atoms): 313 s on 16 vCPUs (AMD EPYC).", "r²SCAN+rVV10 states of a free atom in the DFT code (1 atoms): 249 s on 8 vCPUs (AMD EPYC).", "r²SCAN+rVV10 points that settle a minimum, and its search for lower states, in the DFT code, 2 runs (65 atoms): 390 to 491 s each on 16 vCPUs (Intel Xeon).", "r²SCAN+rVV10 points that settle a saddle, and its search for lower states, in the DFT code (65 atoms): 610 s on 16 vCPUs (AMD EPYC).", "r²SCAN+rVV10 single points that steer the search in the DFT code (65 atoms): 490 s on 16 vCPUs (AMD EPYC 9755)."]}